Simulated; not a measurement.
{"formula": "Sr2PdAl2", "space_group": "C2/c", "property": "orbital make-up of the electronic states", "method": {"name": "r²SCAN, with Löwdin's projections of the states", "program": "our DFT code", "known_error": "In our tests on 61 crystals, our DFT code and VASP agreed within 0.05 eV on a centre and 1 point on a share nine times in ten, but another choice of orbitals often changes a share by 10 to 60% of itself, and typically moves a centre by 0.1 eV, or by 0.3 for an early metal's d and 0.7 for a metal's p."}, "notes": ["Our DFT code projects the states on free atoms' orbitals, made orthogonal by Löwdin's method, and our own script averages over energy, so counts and shares are approximate.", "A shell's centre is the mean energy of the middle 80% of its filled states, over all its element's atoms, and its marks are the means around their 10% and 90% points. Its count includes its share of the bonds, so a formally empty shell has one too.", "Energies are from the Fermi level, and states are counted down to −12 eV, or −17 for Al 3p. A shell may have gaps between its marks, so its centre is a mean and needn't be a level. Weight in a distant band can pull a mark far out, and the centre too.", "Densities of states are of both spins, and are converged to about 5%, except beside narrow peaks and in dips. Those at the Fermi level are averaged over about 0.1 eV, so beside a steep edge they take in its tail.", "The rest of the states lies in shells that aren't named, such as most elements' outer s, or in no orbital, as between the atoms. Most metals' empty p shells aren't projected on, so their neighbours' counts and shares take in part of that weight.", "The empty d shell of Sr is projected on for the shares, and not for the counts.", "The d shell of Sr is wide enough to take in part of the neighbours' states, so its weight at the Fermi level can be too high."], "structure": {"cell": {"a": 9.795, "b": 7.441, "c": 7.599, "beta": 101.52}, "sites": [["Sr", "8f", 0.1952, 0.0477, 0.2943], ["Pd", "4e", 0, 0.3913, 0.25], ["Al", "8f", 0.0299, 0.3207, 0.936]], "relaxed_in": "r²SCAN", "starting_structure": "a calculated one from the Alexandria database"}, "values": {"filled_shells": {"Pd 4d": {"electrons_per_atom": 9.5, "centre_eV": -3.46, "lower_mark_eV": -4.6, "upper_mark_eV": -2.4}, "Al 3p": {"electrons_per_atom": 2.7, "centre_eV": -1.91, "lower_mark_eV": -4.9, "upper_mark_eV": -0.3}}, "states_at_the_fermi_level_per_eV_per_atom": 0.48, "mean_states_per_eV_per_atom_in_ranges_from_the_fermi_level": {"−1.5 to 0 eV": 0.54, "−0.3 to 0 eV": 0.52, "0 to 0.3 eV": 0.44, "0 to 1.5 eV": 0.52}, "shares_at_the_fermi_level_percent": {"Al 3p": 45, "Sr 4d": 36, "Pd 4d": 7, "the rest": 12}, "states_at_the_fermi_level_per_eV_per_atom_of_its_element": {"Sr 4d": 0.43, "Pd 4d": 0.18, "Al 3p": 0.55}}, "ground_state": {"method": "r²SCAN", "program": "our DFT code", "energy_above_hull_meV_per_atom": 37, "magnetic_order": "none"}, "notes_on_the_results": {"notes": ["Within 1.5 eV of the Fermi level the density of states, per eV and atom and averaged over about 0.1 eV, is highest (0.79) at −0.50 eV. Within 1.5 eV of the Fermi level it is lowest (0.38) at −1.05 eV."]}, "run_times": {"this_property": ["Our DFT code, r²SCAN single point with density of states, 2 runs (10 atoms, 180 k-points, 1,089-point k-mesh for the density of states): 32 to 57 s each on 16 vCPUs.", "Of these, the runs added for the analysis of the shells (methods run: r²SCAN) used 8.5 vCPU-minutes.", "Of these, the runs added for the analysis of the Fermi level (methods run: r²SCAN) used 15 vCPU-minutes.", "A calculation may also rest on runs that weren't added for it."]}}